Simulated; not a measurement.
{"formula": "Fe(PO4)F", "space_group": "C2/c", "property": "plasma frequency and Fermi velocity", "method": {"name": "r²SCAN+U (U = 2.5 eV on Fe)", "program": "The DFT code and BoltzTraP2 26.3.1", "known_error": "In our tests on 28 metals, its plasma frequencies missed the measured ones by 13% in the median and were mostly too high, most of all in the magnets Fe and FeSn, at 1.7 and 2.6 times the measured."}, "notes": ["BoltzTraP2 interpolated the bands from 2576 irreducible k-points. The sums over the Fermi surface are at 300 K, without spin–orbit coupling, averaged over magnetic domains. The plasma frequency is Drude's, unscreened. All electrons are taken to have one mean free path λ, which isn't calculated. Correlations that make electrons heavier are left out.", "These figures depend on the U, and this method can leave a real Mott insulator metallic.", "These are the figures of the magnetic order that is given, and can change much with that order.", "The remaining notes are on the crystal's structure and ground state.", "r²SCAN+U can choose the wrong magnetic order, or give one to a crystal that really has none."], "caution": "Some of these results are doubtful; see the notes after them.", "values": {"plasma_frequency_eV": 1.0, "rms_fermi_velocity_1e5_m_per_s": 1.42, "resistivity_times_mean_free_path_1e-16_ohm_m2": 84.8, "lowest_plasma_frequency_eV": 0.41, "highest_plasma_frequency_eV": 1.61, "resistivity_times_mean_free_path_along_best_axis_1e-16_ohm_m2": 38.3, "resistivity_times_mean_free_path_along_worst_axis_1e-16_ohm_m2": 269}, "structure": {"cell": {"a": 7.258, "b": 7.396, "c": 7.199, "beta": 118.28}, "sites": [["Fe", "4c", 0.25, 0.25, 0], ["P", "4e", 0, 0.1111, 0.25], ["O", "8f", 0.0935, 0.2473, 0.1555], ["O", "8f", 0.1721, 0.0018, 0.9214], ["F", "4e", 0, 0.6687, 0.25]], "relaxed_in": "r²SCAN+U (U = 2.5 eV on Fe)", "starting_structure": "a calculated one from the Alexandria database"}, "ground_state": {"method": "r²SCAN+U", "program": "dft", "energy_above_hull_meV_per_atom": 144, "magnetic_order": "antiferromagnetic"}, "notes_on_the_results": {"notes": ["The plasma frequency is 1.61 eV along [10−1], 0.51 along [101] and 0.41 along b, with a root mean square of 1.00. On their own k-mesh, these sums have 0.23 states per eV and atom at the Fermi level.", "The resistivity times λ is 38.3 × 10⁻¹⁶ Ω m² at 2° from [10−1], 180 along [101] and 269 along b, with a harmonic mean of 84.8.", "In this method it has few carriers, whose number rests on a slight overlap of the bands, so these figures are only rough.", "The remaining notes are on the crystal's structure and ground state.", "In its magnetic order, a distortion shifts atoms by up to 0.03 Å, which is averaged out in the structure that is given.", "The crystal comes out as a metal with its U, which suits insulators: a U favours moments, and an order of charges or orbitals that would open a gap can be missed."]}, "run_times": {"this_property": ["r²SCAN+U single point with band energies, 14 runs (28 atoms, 288 k-points, spin-polarised): from 68 s (bands at 124 k-points) to 2.7 min (bands at 320 k-points) on 16 vCPUs (AMD EPYC), summing to 26 min.", "BoltzTraP2, band interpolation and Boltzmann transport, 4 runs (28 atoms, 14 bands): from 3 s (124 irreducible k-points) to 33 s (2,576 irreducible k-points) on 4 vCPUs (AMD EPYC), summing to 44 s.", "Together these used 7.1 vCPU-hours."]}}